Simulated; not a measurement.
{"subject": "A step of wet etching: the Si–N bond of Si(OH)₃–NH₂, attacked in water by OH⁻ with N(CH₃)₄⁺, with 3 further water molecules", "context": "The cluster is a free molecule that stands for one site of silicon nitride, with no lattice to hold it. The etchant is met in concentrated TMAH. Clusters and etchants are crossed systematically, so this needn't be a workable etch, and one step's rate isn't a film's etch rate.", "cluster_smiles": "O[Si:1](O)(O)[NH2:2]", "etchant_smiles": "[OH-:3].C[N+](C)(C)C", "numbered_atoms": "1 is the centre, 2 leaves it, and 3 or an atom like it attacks. Protons on N, O, S and halogens are free to move, so the names are of the starting forms.", "total_charge": 0, "method": {"search": "A learned potential (OrbMol-v2), with a correction for the solvent that we fitted to DFT, searched at random for the complexes, intermediates and saddles, with protons passing directly or by way of the other molecules. It kept only paths on which the named etchant breaks the named bond, though a water may bind the centre too, and which leave the cluster's other bonds whole. So an attack by another of the molecules, on another bond or on a capping group may be faster. Most of that search ran on a quicker network that we taught to copy the potential, which then refined the lowest. All structures are closed shells, so no path by way of radicals, or of the solid's own electrons and holes, was searched.", "structures_and_vibrations": "B3LYP-D4 in PySCF, in a C-PCM continuum of water with SMD's radii (but at least 2 Å for metals), then converged the lowest candidates, followed each saddle downhill to both its ends by relaxations in short steps, and gave the vibrations, by differences of its forces. Its basis is def2-SVP on H to F, and def2-TZVP on heavier atoms without the main groups' f functions, with diffuse functions on N, chalcogens and halogens. Every structure, vibration and energy here is from DFT or beyond. ", "energies": "Final energies are single points by PySCF, in the def2-TZVPD basis with density fitting, in SMD's continuum of water at 25 °C, with SMD18's radii for Br and I and at least 2 Å for each metal. Elements past Kr have def2's scalar-relativistic core potentials, and there is no other relativity, no spin–orbit coupling and no counterpoise correction. The second continuum is C-PCM, with 1.2 times the van der Waals radii (1.32 Å for H, and at least 2.4 Å for metals) and no surface tensions. The values in a vacuum are on the same structures. There most ions with two or more negative charges don't bind their last electrons, which only the basis holds in. CCSD(T) is a composite estimate of its basis limit in a vacuum, with ωB97M-V's solvation energy added: Hartree–Fock in quadruple zeta, MP2's correlation extrapolated from triple and quadruple zeta (both by PySCF), and Psi4's DLPNO-CCSD(T) less its local MP2 in triple zeta, with its normal cut-offs, but for a tight one on pairs and looser ones on triples. The bases are jun-cc-pV(n+d)Z for H, B to F and Al to Cl, cc-pwCVnZ for the d block, and aug-cc-pwCVnZ less its highest diffuse shell for the heavier p block, with core potentials from Cu on. The d block's outer cores and the heavier p block's d shells are correlated, and other cores are frozen. On 14 small reactions of ours, the local approximation was 0.014 eV (0.6% of their mean size) from canonical CCSD(T) on average, and at most 0.04 eV (3%), and bound every complex a little too weakly.", "charges_and_bond_orders": "Charges, Wiberg's bond orders (both in intrinsic atomic orbitals) and frontier levels are ωB97M-V's in SMD. Atoms are numbered by their lines in that point's own structure, and angles are in degrees.", "free_energies": "A free energy adds to each method's energy the zero-point and thermal terms of a rigid rotor and harmonic oscillator, with Grimme's free-rotor entropy for soft modes, at 1 mol/L. Each state is the lowest arrangement that was found for it, with no symmetry number or entropy of conformers, so values are for one bond. Changes of conformer and of hydrogen bonds, the moves of protons away from an intermediate's centre or within the reactants' and products' complexes, and a metal's uptake of water are all taken to be fast.", "barriers_and_rates": "The barrier is the largest rise in free energy along the path, from the separate reactants, their complex, or any intermediate that is reached before that rise's top. B3LYP-D4, with estimated thermal terms, judges which minima off the path are so reached. But where such a minimum seemed deep enough to raise the barrier, and its way in lay within about 30 kJ/mol of that top, ωB97M-V at 25 °C settles it for all methods. Every method's barrier is along the path that is lowest by ωB97M-V, which needn't be its own lowest. Rates are Eyring's, with no tunnelling or recrossing. The continuum is that of pure water at 25 °C at every temperature, which is a rough stand-in for a hot or concentrated bath, and its own entropy is counted in the energy. Bringing molecules together costs a gas's entropy here, so a barrier from the separate reactants probably grows too fast with temperature, by roughly 15 kJ/mol in 100 K, and these rates give no reliable activation energy."}, "known_errors": "These calculations missed their check against measurements, in every method. On 31 measured rates of molecules in water, ωB97M-V's barriers are 13 kJ/mol (17%) off on average, which is over a hundredfold in rate. It orders 49 of 53 clearly different pairs of molecules' rates rightly, but its differences are about as far off as the measured ones are large. Against 19 etch rates of Si, Ge and their compounds, each taken as one site's barrier, it's 27 kJ/mol (30%) off, and orders only 16 of 21 clear pairs rightly, so it doesn't predict selectivities. Its 22 activation energies are 30 kJ/mol (51%) too low on average. No molecule tested an oxidation, fluoride's attack on Si, or any bond of Si or Ge but Si–O, and nothing tested HfO₂, ZrO₂, a low-k film or any III–V compound but AlN. For Si–N bonds, ωB97M-V's barriers are 38 kJ/mol (40%) too low on average against six etch rates of silicon nitride, and they wrongly make it faster than silica in dilute HF. Water's own path also runs in such a bath, so a barrier above water's doesn't mean that this etchant slows the step. In our own tests, three new searches in place of the one, with an earlier and less thorough way of following them up, moved 102 barriers by 4 kJ/mol (6%) on average, 13 of them by over 10, and by at most 26. Converging and vibrating the structures again in a triple-zeta basis on every atom moved 21 smaller cases' barriers by 1.2 kJ/mol (1.4%) on average, and by at most 4. The forces leave out the grid's response. Adding it, on a finer grid, moved 34 structures' free energies by 0.3 kJ/mol on average (0.4% of a typical barrier), and by at most 3.", "separate_reactants": {"about": "The zero of every level is the cluster alone at 1 mol/L, and the etchant together with its waters at 1 mol/L, each in the continuum. That leaves out the coming together of C₄H₁₂N⁺ and OH⁻ from a dilute bath, whose free energy is +6 kJ/mol by ωB97M-V at 1 mol/L, from three waters round each.", "cluster": {"centre": "Si2", "centre's_charge": 1.91, "centre's_neighbours": [{"atoms": "Si2–N1", "group": "NH₂, which leaves", "length_ang": 1.694, "bond_order": 0.83, "charge": -1.07, "hydrogen_bonds_accepted": 0}, {"atoms": "Si2–O3", "group": "OH", "length_ang": 1.649, "bond_order": 0.73, "charge": -0.92, "hydrogen_bonds_accepted": 0, "angle_from_the_leaving_atom": 118}, {"atoms": "Si2–O4", "group": "OH", "length_ang": 1.646, "bond_order": 0.74, "charge": -0.92, "hydrogen_bonds_accepted": 0, "angle_from_the_leaving_atom": 104}, {"atoms": "Si2–O5", "group": "OH", "length_ang": 1.644, "bond_order": 0.73, "charge": -0.92, "hydrogen_bonds_accepted": 0, "angle_from_the_leaving_atom": 111}], "highest_filled_eV": -10.012, "lowest_empty_eV": 0.642}, "etchant_with_its_waters": {"molecules": "C₄H₁₂N⁺ + OH⁻ + 3 H₂O", "highest_filled_eV": -9.823}}, "mechanism": "associative: the centre takes a new group, and the bond breaks afterwards", "lowest_path_found": [{"point": "the reactants' complex", "molecules": "SiH₄NO₃⁻ + C₄H₁₂N⁺ + 4 H₂O", "free_energy_at_25_C_kJ_per_mol": {"ωB97M-V": -11.8, "PBE0-D3(BJ)": -13.7, "r²SCAN-D4": -16.9, "LC-ωPBE-D3(BJ)": -7.1, "ωB97M-V in C-PCM": -20.7}, "energy_without_thermal_terms_by_ωB97M-V_kJ_per_mol": -80.3, "centre": "Si2", "centre's_charge": 1.84, "centre's_neighbours": [{"atoms": "Si2–N5", "group": "NH₂, which leaves", "length_ang": 1.746, "bond_order": 0.71, "charge": -1.03, "hydrogen_bonds_accepted": 1}, {"atoms": "Si2–O1", "group": "OH", "length_ang": 1.671, "bond_order": 0.69, "charge": -0.93, "hydrogen_bonds_accepted": 0, "angle_from_the_leaving_atom": 113}, {"atoms": "Si2–O3", "group": "O", "length_ang": 1.585, "bond_order": 0.95, "charge": -1.08, "hydrogen_bonds_accepted": 2, "angle_from_the_leaving_atom": 111}, {"atoms": "Si2–O4", "group": "OH", "length_ang": 1.657, "bond_order": 0.71, "charge": -0.95, "hydrogen_bonds_accepted": 0, "angle_from_the_leaving_atom": 105}], "imaginary_modes_counted_as_real_per_cm": ["7i"]}, {"point": "saddle 1", "what": "Between the two ends of its descents, Si2–O14 forms.", "unstable_mode_per_cm": "131i", "that_mode_mostly_changes": ["Si2–O14"], "free_energy_at_25_C_kJ_per_mol": {"ωB97M-V": 37.2, "PBE0-D3(BJ)": 40.5, "r²SCAN-D4": 35.3, "LC-ωPBE-D3(BJ)": 42.9, "ωB97M-V in C-PCM": 41.1}, "energy_without_thermal_terms_by_ωB97M-V_kJ_per_mol": -34.7, "centre": "Si2", "centre's_charge": 1.86, "centre's_neighbours": [{"atoms": "Si2–N5", "group": "NH₂, which leaves", "length_ang": 1.726, "bond_order": 0.75, "charge": -1.02, "hydrogen_bonds_accepted": 1}, {"atoms": "Si2–O1", "group": "OH", "length_ang": 1.658, "bond_order": 0.72, "charge": -0.92, "hydrogen_bonds_accepted": 0, "angle_from_the_leaving_atom": 119}, {"atoms": "Si2–O3", "group": "OH", "length_ang": 1.676, "bond_order": 0.68, "charge": -0.94, "hydrogen_bonds_accepted": 0, "angle_from_the_leaving_atom": 103}, {"atoms": "Si2–O4", "group": "OH", "length_ang": 1.659, "bond_order": 0.72, "charge": -0.93, "hydrogen_bonds_accepted": 0, "angle_from_the_leaving_atom": 116}, {"atoms": "Si2–O14", "group": "OH", "length_ang": 2.463, "bond_order": 0.18, "charge": -0.92, "hydrogen_bonds_accepted": 2, "angle_from_the_leaving_atom": 79}]}, {"point": "intermediate 1", "what": "an adduct", "molecules": "SiH₆NO₄⁻ + C₄H₁₂N⁺ + 3 H₂O", "free_energy_at_25_C_kJ_per_mol": {"ωB97M-V": 16.7, "PBE0-D3(BJ)": 20.9, "r²SCAN-D4": 17.1, "LC-ωPBE-D3(BJ)": 22.4, "ωB97M-V in C-PCM": 18.5}, "energy_without_thermal_terms_by_ωB97M-V_kJ_per_mol": -70.0, "centre": "Si2", "centre's_charge": 1.82, "centre's_neighbours": [{"atoms": "Si2–N5", "group": "NH₂, which leaves", "length_ang": 1.762, "bond_order": 0.71, "charge": -1.01, "hydrogen_bonds_accepted": 1}, {"atoms": "Si2–O1", "group": "OH", "length_ang": 1.785, "bond_order": 0.56, "charge": -0.97, "hydrogen_bonds_accepted": 0, "angle_from_the_leaving_atom": 88}, {"atoms": "Si2–O3", "group": "OH", "length_ang": 1.715, "bond_order": 0.64, "charge": -0.88, "hydrogen_bonds_accepted": 1, "angle_from_the_leaving_atom": 122}, {"atoms": "Si2–O4", "group": "OH", "length_ang": 1.706, "bond_order": 0.67, "charge": -0.93, "hydrogen_bonds_accepted": 0, "angle_from_the_leaving_atom": 124}, {"atoms": "Si2–O14", "group": "OH", "length_ang": 1.779, "bond_order": 0.53, "charge": -0.92, "hydrogen_bonds_accepted": 1, "angle_from_the_leaving_atom": 88}]}, {"point": "saddle 2", "what": "Between the two ends of its descents, H20 moves from O12 to N5.", "unstable_mode_per_cm": "862i", "that_mode_mostly_changes": ["N5–H20", "O12–H20"], "free_energy_at_25_C_kJ_per_mol": {"ωB97M-V": 24.5, "PBE0-D3(BJ)": 23.5, "r²SCAN-D4": 16.2, "LC-ωPBE-D3(BJ)": 27.4, "ωB97M-V in C-PCM": 18.9}, "energy_without_thermal_terms_by_ωB97M-V_kJ_per_mol": -50.1, "centre": "Si2", "centre's_charge": 1.83, "centre's_neighbours": [{"atoms": "Si2–N5", "group": "NH₂, which leaves", "length_ang": 1.865, "bond_order": 0.55, "charge": -0.91, "hydrogen_bonds_accepted": 1}, {"atoms": "Si2–O1", "group": "OH", "length_ang": 1.78, "bond_order": 0.58, "charge": -0.96, "hydrogen_bonds_accepted": 0, "angle_from_the_leaving_atom": 176}, {"atoms": "Si2–O3", "group": "OH", "length_ang": 1.706, "bond_order": 0.65, "charge": -0.89, "hydrogen_bonds_accepted": 1, "angle_from_the_leaving_atom": 88}, {"atoms": "Si2–O4", "group": "OH", "length_ang": 1.699, "bond_order": 0.68, "charge": -0.93, "hydrogen_bonds_accepted": 0, "angle_from_the_leaving_atom": 90}, {"atoms": "Si2–O6", "group": "OH", "length_ang": 1.701, "bond_order": 0.65, "charge": -0.89, "hydrogen_bonds_accepted": 1, "angle_from_the_leaving_atom": 88}], "other_changing_bonds": [{"atoms": "N5–H20", "length_ang": 1.359, "bond_order": 0.39}, {"atoms": "O12–H20", "length_ang": 1.173, "bond_order": 0.48}]}, {"point": "intermediate 2", "what": "an adduct", "molecules": "SiH₇NO₄ + C₄H₁₂N⁺ + OH⁻ + 2 H₂O", "free_energy_at_25_C_kJ_per_mol": {"ωB97M-V": -0.7, "PBE0-D3(BJ)": 1.4, "r²SCAN-D4": -6.8, "LC-ωPBE-D3(BJ)": 2.3, "ωB97M-V in C-PCM": 1.6}, "energy_without_thermal_terms_by_ωB97M-V_kJ_per_mol": -86.4, "centre": "Si2", "centre's_charge": 1.85, "centre's_neighbours": [{"atoms": "Si2–N5", "group": "NH₃, which leaves", "length_ang": 2.019, "bond_order": 0.38, "charge": -0.76, "hydrogen_bonds_accepted": 0}, {"atoms": "Si2–O1", "group": "OH", "length_ang": 1.687, "bond_order": 0.68, "charge": -0.94, "hydrogen_bonds_accepted": 0, "angle_from_the_leaving_atom": 84}, {"atoms": "Si2–O3", "group": "OH", "length_ang": 1.67, "bond_order": 0.71, "charge": -0.94, "hydrogen_bonds_accepted": 1, "angle_from_the_leaving_atom": 85}, {"atoms": "Si2–O4", "group": "OH", "length_ang": 1.728, "bond_order": 0.64, "charge": -0.98, "hydrogen_bonds_accepted": 0, "angle_from_the_leaving_atom": 179}, {"atoms": "Si2–O6", "group": "OH", "length_ang": 1.687, "bond_order": 0.68, "charge": -0.93, "hydrogen_bonds_accepted": 0, "angle_from_the_leaving_atom": 84}]}, {"point": "saddle 3", "what": "Between the two ends of its descents, H19 moves from O3 to O14.", "unstable_mode_per_cm": "829i", "that_mode_mostly_changes": ["O14–H19", "O3–H19"], "free_energy_at_25_C_kJ_per_mol": {"ωB97M-V": -4.7, "PBE0-D3(BJ)": -3.9, "r²SCAN-D4": -14.1, "LC-ωPBE-D3(BJ)": -2.4, "ωB97M-V in C-PCM": -1.2}, "energy_without_thermal_terms_by_ωB97M-V_kJ_per_mol": -78.7, "note": "By ωB97M-V, with the thermal terms, it lies under a neighbouring minimum, and so is no barrier from that side.", "centre": "Si2", "centre's_charge": 1.83, "centre's_neighbours": [{"atoms": "Si2–N5", "group": "NH₃, which leaves", "length_ang": 2.041, "bond_order": 0.36, "charge": -0.76, "hydrogen_bonds_accepted": 0}, {"atoms": "Si2–O1", "group": "OH", "length_ang": 1.693, "bond_order": 0.67, "charge": -0.94, "hydrogen_bonds_accepted": 0, "angle_from_the_leaving_atom": 83}, {"atoms": "Si2–O3", "group": "OH", "length_ang": 1.638, "bond_order": 0.8, "charge": -1.02, "hydrogen_bonds_accepted": 1, "angle_from_the_leaving_atom": 87}, {"atoms": "Si2–O4", "group": "OH", "length_ang": 1.75, "bond_order": 0.6, "charge": -0.97, "hydrogen_bonds_accepted": 0, "angle_from_the_leaving_atom": 175}, {"atoms": "Si2–O6", "group": "OH", "length_ang": 1.694, "bond_order": 0.66, "charge": -0.94, "hydrogen_bonds_accepted": 0, "angle_from_the_leaving_atom": 83}], "other_changing_bonds": [{"atoms": "O3–H19", "length_ang": 1.206, "bond_order": 0.43}, {"atoms": "O14–H19", "length_ang": 1.218, "bond_order": 0.43}], "other_imaginary_modes_counted_as_real_per_cm": ["14i"]}, {"point": "intermediate 3", "what": "an adduct", "molecules": "SiH₆NO₄⁻ + C₄H₁₂N⁺ + 3 H₂O", "free_energy_at_25_C_kJ_per_mol": {"ωB97M-V": -9.3, "PBE0-D3(BJ)": -5.1, "r²SCAN-D4": -12.4, "LC-ωPBE-D3(BJ)": -6.4, "ωB97M-V in C-PCM": -8.9}, "energy_without_thermal_terms_by_ωB97M-V_kJ_per_mol": -84.8, "centre": "Si2", "centre's_charge": 1.82, "centre's_neighbours": [{"atoms": "Si2–N5", "group": "NH₃, which leaves", "length_ang": 2.07, "bond_order": 0.35, "charge": -0.76, "hydrogen_bonds_accepted": 0}, {"atoms": "Si2–O1", "group": "OH", "length_ang": 1.694, "bond_order": 0.67, "charge": -0.93, "hydrogen_bonds_accepted": 0, "angle_from_the_leaving_atom": 82}, {"atoms": "Si2–O3", "group": "OH", "length_ang": 1.697, "bond_order": 0.67, "charge": -0.94, "hydrogen_bonds_accepted": 0, "angle_from_the_leaving_atom": 83}, {"atoms": "Si2–O4", "group": "O", "length_ang": 1.623, "bond_order": 0.83, "charge": -1.04, "hydrogen_bonds_accepted": 3, "angle_from_the_leaving_atom": 89}, {"atoms": "Si2–O6", "group": "OH", "length_ang": 1.758, "bond_order": 0.59, "charge": -0.97, "hydrogen_bonds_accepted": 0, "angle_from_the_leaving_atom": 172}]}, {"point": "saddle 4", "what": "Between the two ends of its descents, Si2–N5 breaks.", "unstable_mode_per_cm": "177i", "that_mode_mostly_changes": ["Si2–N5"], "free_energy_at_25_C_kJ_per_mol": {"ωB97M-V": -12.3, "PBE0-D3(BJ)": -5.2, "r²SCAN-D4": -13.0, "LC-ωPBE-D3(BJ)": -4.9, "ωB97M-V in C-PCM": -13.7}, "energy_without_thermal_terms_by_ωB97M-V_kJ_per_mol": -77.1, "note": "By ωB97M-V, with the thermal terms, it lies under a neighbouring minimum, and so is no barrier from that side.", "centre": "Si2", "centre's_charge": 1.84, "centre's_neighbours": [{"atoms": "Si2–N5", "group": "NH₃, which leaves", "length_ang": 2.45, "bond_order": 0.2, "charge": -0.8, "hydrogen_bonds_accepted": 0}, {"atoms": "Si2–O1", "group": "OH", "length_ang": 1.677, "bond_order": 0.69, "charge": -0.92, "hydrogen_bonds_accepted": 0, "angle_from_the_leaving_atom": 78}, {"atoms": "Si2–O3", "group": "OH", "length_ang": 1.68, "bond_order": 0.69, "charge": -0.93, "hydrogen_bonds_accepted": 0, "angle_from_the_leaving_atom": 78}, {"atoms": "Si2–O4", "group": "O", "length_ang": 1.604, "bond_order": 0.88, "charge": -1.04, "hydrogen_bonds_accepted": 3, "angle_from_the_leaving_atom": 84}, {"atoms": "Si2–O6", "group": "OH", "length_ang": 1.715, "bond_order": 0.64, "charge": -0.95, "hydrogen_bonds_accepted": 0, "angle_from_the_leaving_atom": 172}], "other_imaginary_modes_counted_as_real_per_cm": ["25i"]}, {"point": "the products' complex", "molecules": "SiH₃O₄⁻ + C₄H₁₂N⁺ + NH₃ + 3 H₂O", "free_energy_at_25_C_kJ_per_mol": {"ωB97M-V": -60.3, "PBE0-D3(BJ)": -61.2, "r²SCAN-D4": -66.9, "LC-ωPBE-D3(BJ)": -55.6, "ωB97M-V in C-PCM": -64.6}, "energy_without_thermal_terms_by_ωB97M-V_kJ_per_mol": -124.6, "centre": "Si2", "centre's_charge": 1.86, "centre's_neighbours": [{"atoms": "Si2–N5", "group": "NH₃, which leaves", "length_ang": 3.825, "bond_order": 0, "charge": -0.82, "hydrogen_bonds_accepted": 1}, {"atoms": "Si2–O1", "group": "OH", "length_ang": 1.645, "bond_order": 0.74, "charge": -0.97, "hydrogen_bonds_accepted": 0}, {"atoms": "Si2–O3", "group": "O", "length_ang": 1.588, "bond_order": 0.94, "charge": -1.08, "hydrogen_bonds_accepted": 2}, {"atoms": "Si2–O4", "group": "OH", "length_ang": 1.659, "bond_order": 0.71, "charge": -0.96, "hydrogen_bonds_accepted": 0}, {"atoms": "Si2–O6", "group": "OH", "length_ang": 1.675, "bond_order": 0.68, "charge": -0.94, "hydrogen_bonds_accepted": 0}], "imaginary_modes_counted_as_real_per_cm": ["5i"]}], "barrier": {"at_25_C_kJ_per_mol": {"ωB97M-V": 49.0, "PBE0-D3(BJ)": 54.2, "r²SCAN-D4": 52.2, "LC-ωPBE-D3(BJ)": 50.0, "ωB97M-V in C-PCM": 61.8}, "range_over_the_methods_kJ_per_mol": 12.8, "that_range_as_percent_of_ωB97M-V's_barrier": 26, "by_ωB97M-V_it_runs": "from the reactants' complex to saddle 1", "its_parts_by_ωB97M-V_kJ_per_mol": {"energy_in_a_vacuum": 146.5, "the_continuum": -100.9, "zero_point_energy": -0.2, "thermal_enthalpy": -3.2, "minus_T_times_entropy": 7.0}, "the_same_rise_by_the_structures'_B3LYP-D4_kJ_per_mol": 67.7}, "rates": [{"celsius": 25, "barrier_by_ωB97M-V_kJ_per_mol": 49.0, "log10_of_the_rate_per_second_with_1_mol_per_L_of_etchant_with_its_parts_together": {"ωB97M-V": 4.2, "PBE0-D3(BJ)": 3.3, "r²SCAN-D4": 3.7, "LC-ωPBE-D3(BJ)": 4.0, "ωB97M-V in C-PCM": 2.0}}, {"celsius": 80, "barrier_by_ωB97M-V_kJ_per_mol": 49.8, "log10_of_the_rate_per_second_with_1_mol_per_L_of_etchant_with_its_parts_together": {"ωB97M-V": 5.5, "PBE0-D3(BJ)": 4.7, "r²SCAN-D4": 5.0, "LC-ωPBE-D3(BJ)": 4.9, "ωB97M-V in C-PCM": 3.6}}], "another_path": {"mechanism": "associative: the centre takes a new group, and the bond breaks afterwards", "points": ["the reactants' complex", {"point": "saddle 5", "what": "Between the two ends of its descents, Si2–O12 forms, H17 moves from O6 to O4 and H33 moves from O12 to O6.", "unstable_mode_per_cm": "193i", "that_mode_mostly_changes": ["Si2–O12"], "free_energy_at_25_C_kJ_per_mol": {"ωB97M-V": 48.6, "PBE0-D3(BJ)": 48.5, "r²SCAN-D4": 37.8, "LC-ωPBE-D3(BJ)": 51.0, "ωB97M-V in C-PCM": 48.5}, "energy_without_thermal_terms_by_ωB97M-V_kJ_per_mol": -26.0, "centre": "Si2", "centre's_charge": 1.81, "centre's_neighbours": [{"atoms": "Si2–N5", "group": "NH₃, which leaves", "length_ang": 1.923, "bond_order": 0.45, "charge": -0.76, "hydrogen_bonds_accepted": 0}, {"atoms": "Si2–O1", "group": "OH", "length_ang": 1.669, "bond_order": 0.7, "charge": -0.93, "hydrogen_bonds_accepted": 0, "angle_from_the_leaving_atom": 90}, {"atoms": "Si2–O3", "group": "O", "length_ang": 1.588, "bond_order": 0.95, "charge": -1.08, "hydrogen_bonds_accepted": 2, "angle_from_the_leaving_atom": 98}, {"atoms": "Si2–O4", "group": "OH", "length_ang": 1.642, "bond_order": 0.77, "charge": -0.97, "hydrogen_bonds_accepted": 0, "angle_from_the_leaving_atom": 92}, {"atoms": "Si2–O12", "group": "OH₂", "length_ang": 2.244, "bond_order": 0.25, "charge": -0.79, "hydrogen_bonds_accepted": 0, "angle_from_the_leaving_atom": 172}], "other_changing_bonds": [{"atoms": "O4–H17", "length_ang": 1.024, "bond_order": 0.65}, {"atoms": "O6–H17", "length_ang": 1.56, "bond_order": 0.19}, {"atoms": "O6–H33", "length_ang": 1.475, "bond_order": 0.24}, {"atoms": "O12–H33", "length_ang": 1.05, "bond_order": 0.62}]}, "intermediate 3", "saddle 4", "the products' complex"], "barrier_at_25_C_kJ_per_mol": {"ωB97M-V": 60.5, "PBE0-D3(BJ)": 62.3, "r²SCAN-D4": 54.7, "LC-ωPBE-D3(BJ)": 58.1, "ωB97M-V in C-PCM": 69.2}}, "net_reaction": {"about": "That bond's reaction with the neutral reagent, between separate molecules in the continuum with no explicit water, each at 1 mol/L but for water, which is pure. Against eight measured equilibria, ωB97M-V's net reactions are 28 kJ/mol (109%) too favourable for the four in which HF replaces a borate's OH, and 6 (47%) off on average for the rest.", "smiles": "N[Si](O)(O)O + O >> N + O[Si](O)(O)O", "free_energy_at_25_C_kJ_per_mol": {"ωB97M-V": -44.4, "PBE0-D3(BJ)": -42.2, "r²SCAN-D4": -47.3, "LC-ωPBE-D3(BJ)": -41.1, "CCSD(T)": -44.9, "ωB97M-V in C-PCM": -50.0}, "energy_without_thermal_terms_by_ωB97M-V_kJ_per_mol": -36.4}, "starts_in_the_search": 8206, "series": ["Si–NH₂, with NH₂ or OH on the centre, in which what changes is the number of OH groups on the centre", "Si(OH)₃ bound to N, in which what changes is the group that leaves", "M(OH)₃–NH₂, in which what changes is the element M", "Si(OH)₃–NH₂ with each etchant"], "structures_ang": {"the separate cluster": ["N -0.417 1.092 0.897", "Si 0.075 -0.104 -0.197", "O 1.586 -0.743 -0.027", "O -1.065 -1.280 -0.042", "O 0.206 0.508 -1.717", "H -0.840 0.843 1.788", "H 0.068 1.985 0.951", "H 1.810 -1.150 0.822", "H -0.874 -2.156 -0.409", "H -0.549 1.004 -2.066"], "the reactants' complex": ["O 0.397 -1.180 -3.320", "Si -0.702 -0.649 -2.179", "O -0.155 0.709 -1.570", "O -0.844 -1.935 -1.143", "N -2.304 -0.423 -2.836", "O -2.817 -1.646 0.779", "C 2.215 -0.843 0.663", "N 1.663 -0.046 1.808", "C 0.193 -0.316 1.940", "C 2.360 -0.439 3.074", "C 1.881 1.415 1.550", "O -3.705 0.545 -0.573", "O 2.197 1.725 -2.107", "O -1.580 2.264 -0.054", "H 0.199 -2.022 -3.755", "H -2.769 -1.257 -3.198", "H -1.537 -1.875 -0.444", "H -2.399 0.320 -3.531", "H -3.307 0.204 -1.421", "H -3.499 -2.333 0.736", "H 2.048 -1.907 0.870", "H 3.287 -0.632 0.579", "H 1.690 -0.545 -0.249", "H -0.296 -0.031 1.004", "H 0.053 -1.385 2.134", "H -0.196 0.280 2.775", "H 3.431 -0.236 2.960", "H 2.189 -1.508 3.247", "H 1.945 0.152 3.899", "H 1.364 1.686 0.623", "H 1.473 1.981 2.395", "H 2.958 1.593 1.453", "H -3.231 -0.844 0.366", "H -3.064 1.244 -0.303", "H 1.293 1.314 -1.929", "H 2.237 1.831 -3.067", "H -1.657 3.111 -0.518", "H -1.011 1.678 -0.659"], "saddle 1": ["O 0.892 -0.016 -4.054", "Si -0.579 -0.305 -3.344", "O -1.494 0.618 -4.401", "O -1.244 -1.803 -3.600", "N -0.916 0.407 -1.808", "O -0.632 -3.040 -0.212", "C 1.775 1.160 2.754", "N 0.327 1.066 2.380", "C 0.034 -0.310 1.858", "C 0.017 2.080 1.320", "C -0.521 1.333 3.587", "O 2.621 -0.031 -0.921", "O -2.787 -1.269 -0.432", "O 0.833 -1.692 -1.878", "H 1.621 -0.395 -3.539", "H -2.453 0.525 -4.329", "H -0.023 -2.512 -0.842", "H -0.234 0.260 -1.069", "H -1.188 1.389 -1.833", "H -0.185 -3.033 0.646", "H 1.983 0.415 3.531", "H 2.378 0.959 1.861", "H 1.972 2.171 3.130", "H -1.026 -0.361 1.585", "H 0.264 -1.037 2.646", "H 0.660 -0.488 0.978", "H 0.228 3.078 1.721", "H 0.649 1.877 0.447", "H -1.042 1.990 1.050", "H -0.284 0.583 4.351", "H -0.294 2.340 3.956", "H -1.575 1.261 3.294", "H 1.924 -0.677 -1.278", "H -0.855 -2.461 -3.003", "H -2.261 -0.605 -0.943", "H -2.114 -1.967 -0.261", "H 1.335 -2.343 -2.390", "H 2.192 0.835 -0.957"], "intermediate 1": ["O -2.578 -0.017 -0.268", "Si -2.114 1.549 0.453", "O -1.129 0.784 1.630", "O -3.704 1.880 0.975", "N -1.478 2.024 -1.120", "O 0.990 3.866 0.716", "C 0.536 -1.533 -1.719", "N 1.038 -2.294 -0.529", "C -0.116 -2.957 0.163", "C 1.715 -1.350 0.419", "C 2.016 -3.338 -0.977", "O 1.280 1.992 -1.371", "O 1.253 1.752 2.606", "O -1.595 3.132 1.078", "H -2.930 -0.662 0.359", "H -1.117 -0.180 1.551", "H -4.323 1.174 0.741", "H -1.837 1.505 -1.918", "H 1.243 3.294 -0.040", "H 0.026 3.651 0.844", "H -0.175 -0.776 -1.372", "H 0.044 -2.238 -2.399", "H 1.392 -1.058 -2.213", "H 0.266 -3.498 1.037", "H -0.828 -2.183 0.470", "H -0.590 -3.651 -0.541", "H 2.066 -1.919 1.288", "H 2.561 -0.884 -0.101", "H 0.992 -0.587 0.726", "H 2.370 -3.885 -0.096", "H 1.506 -4.018 -1.670", "H 2.853 -2.838 -1.479", "H 1.652 1.181 -0.995", "H 0.285 1.896 -1.270", "H 1.343 2.548 2.040", "H 0.399 1.370 2.293", "H -1.801 3.251 2.014", "H -1.511 3.021 -1.326"], "saddle 2": ["O -0.260 -2.601 -2.266", "Si -0.180 -2.796 -0.498", "O -1.659 -1.976 -0.275", "O -0.247 -4.491 -0.579", "N -0.018 -2.876 1.358", "O 1.335 -2.023 -0.543", "C -0.402 1.086 -1.023", "N 0.119 2.448 -0.672", "C -0.664 3.491 -1.410", "C 1.565 2.542 -1.055", "C -0.022 2.668 0.805", "O 0.161 -0.750 2.722", "O 2.493 -0.364 1.357", "O -2.376 -0.296 1.821", "H 1.607 -1.803 -1.445", "H -2.054 -1.671 -1.104", "H -0.268 -4.828 -1.485", "H -0.811 -3.383 1.759", "H 0.805 -3.428 1.615", "H 0.079 -1.732 2.086", "H 0.179 0.340 -0.473", "H -0.290 0.936 -2.103", "H -1.458 1.033 -0.736", "H -0.551 3.313 -2.486", "H -1.717 3.408 -1.117", "H -0.269 4.478 -1.142", "H 1.931 3.542 -0.792", "H 2.120 1.774 -0.505", "H 1.649 2.376 -2.136", "H -1.084 2.593 1.067", "H 0.365 3.665 1.046", "H 0.554 1.895 1.326", "H 1.717 -0.386 1.970", "H 0.246 -1.037 3.643", "H -1.498 -0.343 2.274", "H 2.179 -0.945 0.628", "H -1.049 -2.974 -2.682", "H -2.225 -0.885 1.048"], "intermediate 2": ["O 1.812 1.786 3.546", "Si 1.099 0.721 2.450", "O -0.472 0.200 2.674", "O 0.739 1.932 1.272", "N 1.568 -0.674 3.833", "O 2.145 -0.167 1.468", "C -1.040 0.590 -2.667", "N 0.214 -0.202 -2.446", "C 0.029 -1.108 -1.265", "C 1.354 0.735 -2.182", "C 0.513 -1.021 -3.664", "O -1.508 -2.215 1.765", "O -3.201 -0.655 0.145", "O -1.935 1.452 0.952", "H 1.756 2.701 3.236", "H -2.526 2.118 1.330", "H -0.216 1.918 1.012", "H 1.092 -0.498 4.721", "H -1.133 0.692 2.067", "H 2.571 -0.707 4.033", "H -0.891 1.244 -3.534", "H -1.864 -0.110 -2.853", "H -1.240 1.181 -1.766", "H -0.205 -0.495 -0.390", "H 0.959 -1.665 -1.104", "H -0.798 -1.793 -1.480", "H 1.471 1.395 -3.050", "H 2.263 0.141 -2.026", "H 1.123 1.318 -1.283", "H -0.331 -1.697 -3.845", "H 1.429 -1.594 -3.482", "H 0.648 -0.343 -4.515", "H 1.293 -1.611 3.529", "H -1.041 -1.445 2.162", "H -2.140 -1.782 1.147", "H -3.001 -0.753 -0.797", "H -2.729 0.210 0.431", "H 2.192 0.203 0.575"], "saddle 3": ["O 1.802 1.732 3.602", "Si 1.099 0.742 2.422", "O -0.469 0.280 2.524", "O 0.883 2.057 1.287", "N 1.520 -0.742 3.759", "O 2.186 -0.108 1.441", "C -1.050 0.579 -2.638", "N 0.208 -0.206 -2.414", "C 0.030 -1.101 -1.224", "C 1.346 0.737 -2.165", "C 0.503 -1.036 -3.626", "O -1.454 -2.136 1.852", "O -3.252 -0.743 0.104", "O -1.952 1.401 0.971", "H 1.781 2.662 3.333", "H -2.517 2.021 1.453", "H -0.031 2.085 0.950", "H 1.007 -0.607 4.633", "H -1.234 0.852 1.788", "H 2.513 -0.802 3.998", "H -0.906 1.225 -3.512", "H -1.872 -0.125 -2.812", "H -1.248 1.179 -1.743", "H -0.198 -0.481 -0.352", "H 0.961 -1.657 -1.064", "H -0.798 -1.788 -1.427", "H 1.458 1.387 -3.041", "H 2.257 0.147 -2.008", "H 1.118 1.329 -1.271", "H -0.339 -1.718 -3.794", "H 1.423 -1.604 -3.442", "H 0.631 -0.367 -4.484", "H 1.243 -1.656 3.392", "H -1.017 -1.292 2.148", "H -2.120 -1.814 1.209", "H -3.000 -0.858 -0.824", "H -2.795 0.106 0.393", "H 2.283 0.318 0.578"], "intermediate 3": ["O 1.606 1.237 -1.242", "Si 0.081 1.963 -1.106", "O -0.163 3.358 -2.041", "O -0.911 1.657 0.141", "N 1.120 3.277 0.109", "O -0.629 0.880 -2.295", "C 1.799 -1.795 0.732", "N 0.646 -2.603 0.215", "C 0.713 -3.989 0.782", "C 0.713 -2.671 -1.281", "C -0.640 -1.952 0.626", "O -2.117 3.720 1.255", "O -3.044 0.307 -0.452", "O 0.078 1.011 2.485", "H -1.499 0.559 -2.016", "H -0.661 3.151 -2.845", "H -2.225 0.847 -0.181", "H 1.897 3.745 -0.364", "H 0.500 4.004 0.472", "H 1.509 2.790 0.920", "H 2.731 -2.288 0.430", "H 1.739 -0.790 0.301", "H 1.727 -1.748 1.825", "H 0.671 -3.920 1.875", "H -0.141 -4.561 0.402", "H 1.655 -4.450 0.463", "H 0.635 -1.654 -1.679", "H -0.123 -3.284 -1.638", "H 1.670 -3.124 -1.567", "H -0.657 -0.932 0.227", "H -1.472 -2.538 0.219", "H -0.684 -1.931 1.721", "H -2.443 4.270 0.529", "H -1.654 2.947 0.803", "H -3.738 0.964 -0.600", "H -0.293 1.261 1.580", "H 0.039 1.830 2.999", "H 1.566 0.451 -1.806"], "saddle 4": ["O 1.565 1.274 -1.167", "Si -0.007 1.858 -1.186", "O -0.167 3.278 -2.069", "O -0.953 1.646 0.092", "N 1.128 3.482 0.254", "O -0.641 0.763 -2.345", "C 1.819 -1.842 0.710", "N 0.633 -2.620 0.224", "C 0.724 -4.031 0.721", "C 0.611 -2.620 -1.275", "C -0.624 -1.986 0.740", "O -2.223 3.724 1.114", "O -3.031 0.170 -0.517", "O 0.073 1.047 2.444", "H -1.484 0.371 -2.064", "H -0.631 3.125 -2.906", "H -2.261 0.755 -0.226", "H 1.912 3.965 -0.191", "H 0.470 4.196 0.571", "H 1.490 3.017 1.087", "H 2.728 -2.320 0.327", "H 1.738 -0.816 0.334", "H 1.814 -1.849 1.806", "H 0.743 -4.013 1.817", "H -0.152 -4.584 0.364", "H 1.646 -4.479 0.330", "H 0.518 -1.585 -1.622", "H -0.250 -3.210 -1.610", "H 1.545 -3.066 -1.637", "H -0.664 -0.952 0.382", "H -1.481 -2.556 0.363", "H -0.600 -2.008 1.835", "H -2.001 4.490 0.565", "H -1.720 2.959 0.699", "H -3.743 0.789 -0.737", "H -0.300 1.281 1.539", "H 0.129 1.893 2.910", "H 1.648 0.456 -1.678"], "the products' complex": ["O 2.385 1.848 0.525", "Si 2.124 0.501 1.433", "O 2.190 -0.878 0.648", "O 0.678 0.770 2.201", "N 0.315 3.467 -0.168", "O 3.341 0.480 2.583", "C -2.055 0.569 -0.055", "N -1.623 -0.216 -1.257", "C -0.973 -1.491 -0.810", "C -2.816 -0.528 -2.107", "C -0.640 0.588 -2.052", "O 2.553 -1.034 -1.940", "O -0.733 -1.505 2.879", "O 1.068 -3.023 1.537", "H 3.431 1.283 3.116", "H 1.554 -2.193 1.194", "H 0.166 -0.027 2.476", "H 0.458 4.429 0.150", "H 0.165 3.511 -1.178", "H -0.565 3.148 0.244", "H -2.514 1.504 -0.397", "H -1.171 0.776 0.559", "H -2.779 -0.030 0.509", "H -1.695 -2.058 -0.211", "H -0.091 -1.239 -0.213", "H -0.680 -2.061 -1.699", "H -3.522 -1.121 -1.513", "H -2.481 -1.096 -2.982", "H -3.279 0.416 -2.418", "H -0.335 -0.001 -2.925", "H -1.124 1.520 -2.366", "H 0.227 0.803 -1.418", "H 2.425 -0.954 -0.941", "H 3.489 -1.252 -2.051", "H -0.687 -1.690 3.828", "H -0.110 -2.156 2.458", "H 1.708 -3.486 2.097", "H 1.596 2.426 0.267"], "saddle 5": ["O -2.328 -0.386 -3.200", "Si -1.255 -0.437 -1.923", "O -0.455 0.868 -1.497", "O -1.317 -1.781 -0.984", "N 0.083 -1.216 -3.064", "O -3.066 -1.601 0.899", "C 1.913 -0.862 0.658", "N 1.451 -0.054 1.834", "C -0.029 -0.227 2.009", "C 2.158 -0.519 3.071", "C 1.759 1.394 1.596", "O -3.025 0.288 -0.749", "O 1.986 1.506 -2.195", "O -1.539 2.587 0.098", "H -3.191 -0.026 -2.945", "H -0.221 -2.096 -3.492", "H -1.995 -1.805 -0.217", "H 0.940 -1.422 -2.541", "H 0.351 -0.588 -3.828", "H -3.839 -2.166 0.760", "H 1.680 -1.916 0.847", "H 2.995 -0.722 0.545", "H 1.384 -0.507 -0.232", "H -0.526 0.116 1.097", "H -0.237 -1.289 2.180", "H -0.349 0.371 2.870", "H 3.237 -0.384 2.926", "H 1.923 -1.578 3.229", "H 1.808 0.082 3.919", "H 1.237 1.716 0.689", "H 1.412 1.970 2.462", "H 2.843 1.503 1.473", "H -3.155 -0.433 0.004", "H -2.753 1.118 -0.309", "H 1.042 1.252 -1.951", "H 1.915 1.917 -3.068", "H -1.779 3.364 -0.426", "H -1.058 1.965 -0.546"]}, "run_times": ["search by a learned potential (OrbMol-v2) plus a model of solvation (38 atoms): 872 s on 32 vCPUs (AMD EPYC).", "convergence of saddles, with the descents to their ends, by B3LYP-D4 in C-PCM water, in PySCF, 6 runs (38 atoms): 758 to 1,445 s each on 16 vCPUs (AMD EPYC).", "relaxation of the lowest candidates by B3LYP-D4 in C-PCM water, in PySCF, 6 runs (38 atoms): 118 to 1,316 s each on 16 vCPUs (AMD EPYC, Intel Xeon).", "vibrations by B3LYP-D4 in C-PCM water, in PySCF, 10 runs (38 atoms): 1,002 to 1,437 s each on 32 vCPUs (AMD EPYC, Intel Xeon).", "search by a learned potential (OrbMol-v2) plus a model of solvation, 4 runs (3 to 10 atoms): 10 to 237 s each on 4 vCPUs (AMD EPYC).", "relaxation of the lowest candidates by B3LYP-D4 in C-PCM water, in PySCF, 4 runs (3 to 10 atoms): 17 to 100 s each on 4 vCPUs (AMD EPYC, Intel Xeon).", "vibrations by B3LYP-D4 in C-PCM water, in PySCF, 4 runs (3 to 10 atoms): 7 to 106 s each on 4 vCPUs (AMD EPYC).", "search by a learned potential (OrbMol-v2) plus a model of solvation (28 atoms): 2,044 s on 16 vCPUs (AMD EPYC).", "relaxation of the lowest candidates by B3LYP-D4 in C-PCM water, in PySCF (28 atoms): 419 s on 8 vCPUs (AMD EPYC).", "vibrations by B3LYP-D4 in C-PCM water, in PySCF (28 atoms): 659 s on 16 vCPUs (AMD EPYC).", "def2-TZVPD single points in PySCF, in four functionals in SMD water, and in ωB97M-V also in C-PCM and a vacuum, 10 runs (38 atoms): 965 to 1,319 s each on 8 vCPUs (AMD EPYC).", "def2-TZVPD single points in PySCF, in four functionals in SMD water, and in ωB97M-V also in C-PCM and a vacuum, 5 runs (3 to 28 atoms): 14 to 758 s each on 4 vCPUs (AMD EPYC, Intel Xeon)."]}